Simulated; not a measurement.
{"formula": "BaY2CoO5", "space_group": "Pnma", "property": "a calculation that gave no result", "of": {"calculation": "magnetocrystalline anisotropy", "settings": {"functional": "r2SCAN", "self-consistent": false}}, "method": {"name": "magnetocrystalline anisotropy, for the crystal as relaxed in r²SCAN+U (U = 2.3 eV on Co)", "program": "dft"}, "notes": ["The remaining notes are on the crystal's structure and ground state.", "In our tests on oxides, the gap in r²SCAN with a U missed measured ones by 0.5 eV on average, and was about as often too wide as too narrow.", "r²SCAN+U can choose the wrong magnetic order, or give one to a crystal that really has none."], "structure": {"cell": {"a": 12.286, "b": 5.719, "c": 7.079}, "sites": [["Ba", "4c", 0.0991, 0.25, 0.0786], ["Y", "4c", 0.2083, 0.25, 0.6205], ["Y", "4c", 0.4256, 0.25, 0.9005], ["Co", "4c", 0.3473, 0.25, 0.3069], ["O", "4c", 0.3981, 0.25, 0.5752], ["O", "8d", 0.0653, 0.5039, 0.6672], ["O", "8d", 0.2249, 0.0017, 0.3605]], "relaxed_in": "r²SCAN+U (U = 2.3 eV on Co)", "starting_structure": "a measured one from the Crystallography Open Database"}, "ground_state": {"method": "r²SCAN+U", "program": "dft", "energy_above_hull_meV_per_atom": 0, "magnetic_order": "antiferromagnetic"}, "notes_on_the_results": {"notes": ["The anisotropy is not settled, since the spins' response to spin–orbit coupling comes out unstable. An unstable response may be the method's fault, or the calculated collinear order may be no minimum."]}, "run_times": {"this_calculation": ["r²SCAN single point with force-theorem magnetic anisotropy, stopped by an error, 3 runs (36 atoms, 24 k-points, spin-polarised): 2.3 to 3.8 min each on 16 vCPUs (AMD EPYC), summing to 8.5 min."]}}